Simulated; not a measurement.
{"series": "The ions of MoCpₙMe2, in the gas", "what_changes": "the number of Cp ligands, n", "about": "These values are gathered from the members' own records, and the series may have further members that aren't given here. A pair of members is compared in the methods that have both. The methods disagree on it if two put it in opposite orders, each by more than any stated margin, and it's otherwise too close to tell if one is within that margin. Signs are counted likewise. A percentage is null where the mean size is within the margin. Agreement between methods doesn't show that they're right.", "quantities": [{"quantity": "the vertical ionisation energy, in eV", "methods_and_checks": ["Single points in PySCF, in a triple-zeta basis with diffuse functions (quadruple zeta for CCSD(T)), on ωB97X-D3(BJ) structures, with a shared spin–orbit shift and, unless the value is vertical, zero-point energy. A member may never have been made. The check that follows covers only the members that are marked as within it. On 24 measured vertical ionisation energies of transition metals' compounds (d⁰ and d¹⁰ halides and oxides, metallocenes and two carbonyls), ωB97M-V is off by a mean of 0.22 eV (2.3%), which passes the limit of 5% that was set beforehand, as do its trends."], "members": [{"member": "MoMe2", "ωB97M-V": 7.38, "PBE0-D3(BJ)": 7.49, "r²SCAN-D4": 7.61, "B2GP-PLYP-D3(BJ)": 7.46, "CCSD(T)": 7.55}, {"member": "MoCpMe2", "note": "The doublet of MoCpMe2 lies too close to its quartet to be sure of its spin. ", "ωB97M-V": 6.97, "PBE0-D3(BJ)": 6.9, "r²SCAN-D4": 6.77, "B2GP-PLYP-D3(BJ)": 6.85, "CCSD(T)": 6.98}, {"member": "MoCp2Me2", "ωB97M-V": 6.07, "PBE0-D3(BJ)": 5.98, "r²SCAN-D4": 5.97, "B2GP-PLYP-D3(BJ)": 6.07}], "agreement": {"margin": 0.05, "all methods": {"on_each_member's_sign": {"agree": 3, "disagree": 0}, "on_each_pair's_order": {"agree": 3, "disagree": 0}}, "PBE0-D3(BJ) against ωB97M-V": {"on_each_member's_sign": {"agree": 3, "disagree": 0}, "on_each_pair's_order": {"agree": 3, "disagree": 0}, "mean_difference": -0.0167, "mean_absolute_difference_as_percent_of_the_mean_size": 1.3, "mean_absolute_difference_in_changes_between_members_as_percent_of_their_mean_size": 15.3}, "r²SCAN-D4 against ωB97M-V": {"on_each_member's_sign": {"agree": 3, "disagree": 0}, "on_each_pair's_order": {"agree": 3, "disagree": 0}, "mean_difference": -0.0233, "mean_absolute_difference_as_percent_of_the_mean_size": 2.6, "mean_absolute_difference_in_changes_between_members_as_percent_of_their_mean_size": 32.8}, "B2GP-PLYP-D3(BJ) against ωB97M-V": {"on_each_member's_sign": {"agree": 3, "disagree": 0}, "on_each_pair's_order": {"agree": 3, "disagree": 0}, "mean_difference": -0.0133, "mean_absolute_difference_as_percent_of_the_mean_size": 1.0, "mean_absolute_difference_in_changes_between_members_as_percent_of_their_mean_size": 15.3}, "CCSD(T) against ωB97M-V": {"on_each_member's_sign": {"agree": 2, "disagree": 0}, "on_each_pair's_order": {"agree": 1, "disagree": 0}, "mean_difference": 0.09, "mean_absolute_difference_as_percent_of_the_mean_size": 1.3, "mean_absolute_difference_in_changes_between_members_as_percent_of_their_mean_size": 39.0}}}, {"quantity": "the adiabatic ionisation energy, in eV", "methods_and_checks": ["Single points in PySCF, in a triple-zeta basis with diffuse functions (quadruple zeta for CCSD(T)), on ωB97X-D3(BJ) structures, with a shared spin–orbit shift and, unless the value is vertical, zero-point energy. A member may never have been made. Each ion has the lowest form that any start reached. Other isomers weren't searched for, and may lie lower. The check that follows covers only the members that are marked as within it. On 23 measured adiabatic ionisation energies of transition metals' compounds (small oxides, carbonyls, Cp compounds and three monofluorides), ωB97M-V is off by a mean of 0.22 eV (2.9%), which passes the limit of 5% that was set beforehand, as do its trends."], "members": [{"member": "MoMe2", "ωB97M-V": 7.31, "PBE0-D3(BJ)": 7.4, "r²SCAN-D4": 7.53, "B2GP-PLYP-D3(BJ)": 7.38, "CCSD(T)": 7.49}, {"member": "MoCpMe2", "note": "The doublet of MoCpMe2 lies too close to its quartet to be sure of its spin. Its own record has more doubts.", "ωB97M-V": 6.22, "PBE0-D3(BJ)": 6.15, "r²SCAN-D4": 6.05, "B2GP-PLYP-D3(BJ)": 6.13, "CCSD(T)": 6.24}, {"member": "MoCp2Me2", "ωB97M-V": 5.84, "PBE0-D3(BJ)": 5.78, "r²SCAN-D4": 5.73, "B2GP-PLYP-D3(BJ)": 5.86}], "agreement": {"margin": 0.05, "all methods": {"on_each_member's_sign": {"agree": 3, "disagree": 0}, "on_each_pair's_order": {"agree": 3, "disagree": 0}}, "PBE0-D3(BJ) against ωB97M-V": {"on_each_member's_sign": {"agree": 3, "disagree": 0}, "on_each_pair's_order": {"agree": 3, "disagree": 0}, "mean_difference": -0.0133, "mean_absolute_difference_as_percent_of_the_mean_size": 1.1, "mean_absolute_difference_in_changes_between_members_as_percent_of_their_mean_size": 10.9}, "r²SCAN-D4 against ωB97M-V": {"on_each_member's_sign": {"agree": 3, "disagree": 0}, "on_each_pair's_order": {"agree": 3, "disagree": 0}, "mean_difference": -0.02, "mean_absolute_difference_as_percent_of_the_mean_size": 2.6, "mean_absolute_difference_in_changes_between_members_as_percent_of_their_mean_size": 26.5}, "B2GP-PLYP-D3(BJ) against ωB97M-V": {"on_each_member's_sign": {"agree": 3, "disagree": 0}, "on_each_pair's_order": {"agree": 3, "disagree": 0}, "mean_difference": 0.0, "mean_absolute_difference_as_percent_of_the_mean_size": 0.9, "mean_absolute_difference_in_changes_between_members_as_percent_of_their_mean_size": 10.9}, "CCSD(T) against ωB97M-V": {"on_each_member's_sign": {"agree": 2, "disagree": 0}, "on_each_pair's_order": {"agree": 1, "disagree": 0}, "mean_difference": 0.1, "mean_absolute_difference_as_percent_of_the_mean_size": 1.5, "mean_absolute_difference_in_changes_between_members_as_percent_of_their_mean_size": 14.7}}}, {"quantity": "the adiabatic electron affinity, in eV", "methods_and_checks": ["Single points in PySCF, in a triple-zeta basis with diffuse functions (quadruple zeta for CCSD(T)), on ωB97X-D3(BJ) structures, with a shared spin–orbit shift and, unless the value is vertical, zero-point energy. A member may never have been made. Each ion has the lowest form that any start reached. Other isomers weren't searched for, and may lie lower. The check that follows covers only the members that are marked as within it. On 36 measured adiabatic electron affinities of transition metals' compounds (mostly oxides and carbonyls, with only two halides), ωB97M-V is off by a mean of 0.20 eV (9.8%), which passes the limit of 12% that was set beforehand, as do its trends."], "members": [{"member": "MoMe2", "note": "The methods disagree on the spin of MoMe2⁻: the quartet is lower in ωB97M-V, by up to 0.02 eV. The relaxed MoMe2⁻ is taken as the sextet in every method.", "ωB97M-V": 0.53, "PBE0-D3(BJ)": 0.47, "r²SCAN-D4": 0.36, "B2GP-PLYP-D3(BJ)": 0.48, "CCSD(T)": 0.65}, {"member": "MoCpMe2", "note": "The doublet of MoCpMe2 lies too close to its quartet to be sure of its spin. Its own record has more doubts.", "ωB97M-V": 0.87, "PBE0-D3(BJ)": 0.66, "r²SCAN-D4": 0.68, "B2GP-PLYP-D3(BJ)": 0.85, "CCSD(T)": 0.92}, {"member": "MoCp2Me2", "ωB97M-V": 0.15, "PBE0-D3(BJ)": 0.11, "r²SCAN-D4": 0.24, "B2GP-PLYP-D3(BJ)": -0.08}], "agreement": {"margin": 0.05, "all methods": {"on_each_member's_sign": {"agree": 2, "disagree": 1}, "on_each_pair's_order": {"agree": 3, "disagree": 0}}, "PBE0-D3(BJ) against ωB97M-V": {"on_each_member's_sign": {"agree": 3, "disagree": 0}, "on_each_pair's_order": {"agree": 3, "disagree": 0}, "mean_difference": -0.103, "mean_absolute_difference_as_percent_of_the_mean_size": 20.0, "mean_absolute_difference_in_changes_between_members_as_percent_of_their_mean_size": 23.6}, "r²SCAN-D4 against ωB97M-V": {"on_each_member's_sign": {"agree": 3, "disagree": 0}, "on_each_pair's_order": {"agree": 3, "disagree": 0}, "mean_difference": -0.09, "mean_absolute_difference_as_percent_of_the_mean_size": 29.0, "mean_absolute_difference_in_changes_between_members_as_percent_of_their_mean_size": 38.9}, "B2GP-PLYP-D3(BJ) against ωB97M-V": {"on_each_member's_sign": {"agree": 2, "disagree": 1}, "on_each_pair's_order": {"agree": 3, "disagree": 0}, "mean_difference": -0.1, "mean_absolute_difference_as_percent_of_the_mean_size": 19.4, "mean_absolute_difference_in_changes_between_members_as_percent_of_their_mean_size": 29.2}, "CCSD(T) against ωB97M-V": {"on_each_member's_sign": {"agree": 2, "disagree": 0}, "on_each_pair's_order": {"agree": 1, "disagree": 0}, "mean_difference": 0.085, "mean_absolute_difference_as_percent_of_the_mean_size": 12.1, "mean_absolute_difference_in_changes_between_members_as_percent_of_their_mean_size": 20.6}}}, {"quantity": "the peak of the total cross section for ionisation by electrons, in Å²", "methods_and_checks": ["The binary-encounter-Bethe (BEB) model, on PySCF's Hartree–Fock orbitals with its threshold moved to DFT's ionisation energy, or on G₀W₀'s levels from ωB97X-D3(BJ). Both have core potentials beyond Ne. On 1 measured peak cross section of a transition metal's compound, BEB on Hartree–Fock's levels is off by 0.30 Å² (2.0%), but that is too few to judge."], "members": [{"member": "MoMe2", "BEB on Hartree–Fock's levels": 12.1, "BEB on G₀W₀'s levels": 14.1}, {"member": "MoCpMe2", "note": "The doublet of MoCpMe2 lies too close to its quartet to be sure of its spin. ", "BEB on Hartree–Fock's levels": 22.0, "BEB on G₀W₀'s levels": 25.7}, {"member": "MoCp2Me2", "BEB on Hartree–Fock's levels": 34.1, "BEB on G₀W₀'s levels": 39.3}], "agreement": {"BEB on G₀W₀'s levels against BEB on Hartree–Fock's levels": {"on_each_member's_sign": {"agree": 3, "disagree": 0}, "on_each_pair's_order": {"agree": 3, "disagree": 0}, "mean_difference": 3.63, "mean_absolute_difference_as_percent_of_the_mean_size": 16.0, "mean_absolute_difference_in_changes_between_members_as_percent_of_their_mean_size": 14.5}}}, {"quantity": "the mean static electronic polarisability, in Å³", "methods_and_checks": ["ωB97M-V without its VV10 term, in PySCF, with all electrons in x2c-TZVPPall and diffuse functions. The polarisability is the electronic part alone, from the dipole in small static fields. The check that follows covers only the members that are marked as within it. On 16 measured polarisabilities (of hydrides, halides, three metallocenes and OsO4), ωB97M-V is off by a mean of 0.31 Å³ (3.6%), which passes the limit of 6% that was set beforehand, as do its trends."], "members": [{"member": "MoMe2", "ωB97M-V": 12.5}, {"member": "MoCpMe2", "note": "The doublet of MoCpMe2 lies too close to its quartet to be sure of its spin. ", "ωB97M-V": 18.2}, {"member": "MoCp2Me2", "ωB97M-V": 24.6}]}]}